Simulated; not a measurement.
{"formula": "Cd2GeSiP4", "space_group": "I-4", "property": "point defect", "of": {"defect": "Ge on Si's site"}, "method": {"name": "r²SCAN supercell at one k-point, searched from several starting structures in PBEsol, corrected for its size, and set against HSE06's band edges", "program": "VASP 6.6.1, with our DFT code for the band edges and the permittivity, and pydefect 0.10.1 for the correction", "known_error": "This sort of defect wasn't checked systematically, but donors' levels deeper than 0.1 eV were 0.4 eV from measured ones on average, and anion vacancies' 0.6 eV; formation energies were 0.5 eV off for Schottky and Frenkel pairs, nearly all in halides, and a like calculation of neutral oxygen vacancies was 0.8 eV off."}, "notes": ["Charges from +2 to −2 were calculated, in a supercell of 48 atoms whose images lie 10.5 Å apart. There, at one mean-value k-point, away from Γ, VASP relaxed 17 defect structures with PBEsol, and then, with r²SCAN, the best at each charge that the defect held. A relaxation stops, often at its first step in the second functional, once it is predicted to gain under 4 meV more in the first or 8 meV in the second, and that gain is counted. One that runs out of steps may have up to 50 meV left. The size correction (after Kumagai and Oba) uses a static permittivity of 12.5 to 12.8 by axis.", "The remaining notes are on the crystal's structure and ground state.", "The gap in r²SCAN is typically 20 to 30% too narrow, by our tests."], "caution": "Some of these results are doubtful; see the notes after them.", "values": {"host_band_gap_eV": 2.08, "stable_charges": [0], "transition_levels": [], "formation_energy_with_fermi_level_at_valence_band_top_eV": {"+2": 1.02, "+1": 0.42, "0": 0.04, "-2": 5.06}, "formation_energy_with_fermi_level_in_mid_gap_eV": 0.04, "growth_for_these_energies": {"favours_the_defect": "most", "chemical_potentials_from_elements_at_0_K_eV": {"Ge": 0.0, "Si": -0.48}, "in_equilibrium_with": ["solid CdGeP₂ from the Materials Project"]}}, "structure": {"cell": {"a": 5.728, "c": 10.65}, "sites": [["Cd", "2a", 0, 0, 0], ["Cd", "2c", 0, 0.5, 0.25], ["Ge", "2b", 0, 0, 0.5], ["Si", "2d", 0, 0.5, 0.75], ["P", "8g", 0.2101, 0.2561, 0.628]], "relaxed_in": "r²SCAN", "starting_structure": "a calculated one from the Open Quantum Materials Database"}, "ground_state": {"method": "r²SCAN", "program": "our DFT code", "energy_above_hull_meV_per_atom": 0, "magnetic_order": "none"}, "notes_on_the_results": {"notes": ["Aligned by the mean electrostatic potential, HSE06's valence-band top lies 0.28 eV below r²SCAN's, and its conduction-band bottom 0.18 eV above r²SCAN's, whose gap is 1.63 eV with the supercell's settings. Unless it is said below, a deep level stays put while those edges move, so its depth changes by that edge's shift.", "The defect is neutral at every Fermi level, with no level in the gap. No positive state was found to be stable in the gap (though the crossing (+1/0) lies only 0.38 eV inside the valence band). No negative state was found to be stable in the gap (though the crossing (0/−2) lies only 0.43 eV inside the conduction band).", "At a charge of 0, it has 4 P at 2.33 Å, where Si had 4 P at 2.26 Å.", "At a charge of +2 and +1, where it isn't stable, the last carriers may be the band's own, which only so small a cell holds near the defect. An electron that might trap itself beside it wasn't sought. Only the nearest neighbours are listed, so longer bonds may be left out."]}, "run_times": {"this_property": ["Our DFT code, r²SCAN single point (8 atoms, 4×4×4 k-mesh): 10 s on 4 vCPUs (AMD EPYC).", "Our DFT code, HSE06 single point with band energies (8 atoms, 4×4×4 k-mesh, bands at 1 k-point): 28 s on 16 vCPUs (AMD EPYC).", "Our DFT code, r²SCAN single point with band energies (8 atoms, 5×5×5 k-mesh, bands at 4 k-points): 7 s on 4 vCPUs (AMD EPYC).", "Our DFT code, r²SCAN DFPT Γ-point phonons, permittivity and Born charges with their ground state (8 atoms, 5×5×5 k-mesh, further k-points of its own for the field's response): 30 s on 16 vCPUs (AMD EPYC).", "pydefect, finite-size charge corrections, 16 runs: 2 to 3 s each on 4 vCPUs, summing to 34 s.", "Its runs, timed or not, include those on the perfect crystal, and any on an element, but not those behind its hull of competing phases."]}}